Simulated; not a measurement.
{"formula": "InGaP2", "space_group": "P-4m2", "property": "phonon-limited carrier mobility", "of": {"carriers": "electrons"}, "method": {"name": "Iterated Boltzmann equation with all phonons and electron–phonon matrix elements in PBEsol at the structure given, dipoles and quadrupoles included, on bands that our own script fitted to HSE06's, without spin–orbit coupling", "program": "ABINIT 10.8.3, and our DFT code for HSE06's bands", "known_error": "It leaves out defects, dopants and two-phonon scattering, and in our tests on ten mobilities it gave 0.7 to 3.2 times the measured value, and typically 1.7 times."}, "notes": ["The mobility is the ordered model's. Order can split the bands' edges, and scattering by disorder is left out, so the disordered alloy's may be several times lower.", "The conductivity mass is the harmonic mean over three axes.", "Values without an axis are means over directions.", "The acoustic phonons' share is that of the resistivity's mean over directions, on the coarser mesh of wavevectors.", "The remaining notes are on the crystal's structure and ground state.", "The gap in r²SCAN is typically 20 to 30% too narrow, by our tests."], "caution": "Some of these results are doubtful; see the notes after them.", "values": {"drift_mobility_300K_cm2_per_V_s": 2900, "drift_mobility_by_axis_300K_cm2_per_V_s": {"a": 3000, "c": 2700}, "weighted_mobility_300K_cm2_per_V_s": 120, "diffusion_coefficient_300K_cm2_per_s": 75, "momentum_relaxation_time_300K_fs": 210, "acoustic_branches_share_of_resistance_to_nearest_5_percent": 5, "conductivity_mass_300K_in_electron_masses": 0.13, "conductivity_mass_by_axis_300K_in_electron_masses": {"a": 0.12, "c": 0.14}, "density_of_states_mass_of_all_valleys_300K_in_electron_masses": 0.12, "effective_density_of_states_300K_1e19_per_cm3": 0.1, "modelled_seebeck_coefficient_at_1e18_per_cm3_300K_microvolt_per_K": -180, "modelled_highest_power_factor_300K_microwatt_per_cm_K2": 13, "electronic_permittivity": 9.2, "static_permittivity": 11.8, "highest_phonon_energy_meV": 45}, "structure": {"cell": {"a": 4.002, "c": 5.718}, "sites": [["In", "1a", 0, 0, 0], ["Ga", "1c", 0.5, 0.5, 0.5], ["P", "2g", 0, 0.5, 0.2714]], "relaxed_in": "r²SCAN", "starting_structure": "an ordered model of a disordered alloy, made by putting other elements into a structure from the Materials Project or the Crystallography Open Database and relaxing it with the learned potential PET-OMat"}, "ground_state": {"method": "r²SCAN", "program": "our DFT code", "energy_above_hull_meV_per_atom": 29, "magnetic_order": "none"}, "notes_on_the_results": {"notes": ["The electrons lie in one valley at Γ. The band's next minimum is 0.20 eV further from the gap, in two valleys at R.", "The permittivities are PBEsol's, with its gap widened by 0.92 eV, as much as HSE06 widens it between PBEsol's edges. 1/ε∞ − 1/ε₀, together with the polar phonons' energy, sets how strongly those of long wavelength scatter. At shorter wavelengths the scattering keeps more of PBEsol's own screening.", "The Seebeck coefficient and the power factor are from a model with these carriers alone, in which the conductivity is a power of the energy, fitted to the Boltzmann equation's solution. The power factor is the highest within the doping that the model covers, at about 10¹⁸ per cm³. The model leaves out scattering by dopants, screening by their carriers, and phonon drag. In our tests on 19 samples of seven crystals, within the doping that it covers, the model gave 0.3 to 1.4 times the measured Seebeck coefficients, and typically 0.8 times. It gave 1.2 to 6 times four measured power factors.", "With PBEsol's own bands (conductivity mass 0.088 mₑ) and electronic permittivity (11.2), the mobility would be about 2.3 times as high. With a third as many wavevectors for the carriers, the mobility is 5% higher. That is for the mean. The coarser mesh gives 3,100 in the basal plane and 2,900 along c.", "PBEsol's direct gap at the edge is only 0.83 eV, so it mixes the valence and conduction states too much, which tends to make the mobility too high.", "The remaining notes are on the crystal's structure and ground state.", "Another structure of this formula, one from Alexandria in space group I-42d, lies 17 meV per atom below the crystal."]}, "run_times": {"this_property": ["ABINIT, PBEsol search for band valleys with its ground state (4 atoms): 1.8 min on 32 vCPUs (Intel Xeon).", "ABINIT, PBEsol DFPT electron–phonon coupling with its ground state and iterative Boltzmann mobilities (4 atoms, 48-point q-mesh, k-meshes up to 122×122×78 near the band edge): 36 min on 60 vCPUs (AMD EPYC)."]}}